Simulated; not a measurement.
{"formula": "ScFe3C", "space_group": "Pm-3m", "property": "magnetocrystalline anisotropy and orbital moments", "method": {"name": "r²SCAN with spin–orbit coupling, in the projected form, by second variation, summed by tetrahedra, without the spins' canting", "program": "dft", "known_error": "On 20 ferromagnetic metals in our tests, given their measured structures and orders, it had the measured easy direction for 16 and the anisotropy constant within a factor of two for 10, but another order can reverse its sign. r²SCAN has no unique form for spins that can tilt. On 60 random magnets with small cells, in the DFT code but with smearing, older PAW data and coarser k-meshes, the spin–orbit part in its multicollinear form, which we trust less, differed from the projected form's by a median of 21%, and had the other sign for 6."}, "notes": ["In the calculated order, spins are opposed in half of the Fe–Fe pairs at 2.77 Å and in all at 3.91 Å. The real crystal's pattern can be another.", "The anisotropy is for 0 K, and includes the dipolar energy. We haven't tested the orbital moments against measurements.", "The remaining notes are on the crystal's structure and ground state.", "r²SCAN puts the magnetic metals Cr, Fe and Co too low in energy beside many of their compounds, so one that has been made can seem unstable, most of all where that element is among its competing phases.", "A non-collinear magnetic order, of which none was calculated, may be lower.", "r²SCAN can give a metal moments that are too large, or that the real one lacks, and can choose the wrong order."], "caution": "The crystal's structure or ground state is in some doubt; see the notes after the results.", "values": {"anisotropy_constant_MJ_per_m3": -0.82, "anisotropy_energy_meV_per_magnetic_atom": -0.1, "easy_plane_at_right_angles_to": "[111]", "direction_is_clear_of_the_k_point_error": true, "orbital_moments_μB": {"spins along [111]": {"Fe": 0.048}, "spins along [1 −1 0]": {"Fe": 0.047}}}, "structure": {"cell": {"a": 3.915}, "sites": [["Sc", "1a", 0, 0, 0], ["Fe", "3c", 0, 0.5, 0.5], ["C", "1b", 0.5, 0.5, 0.5]], "relaxed_in": "r²SCAN", "starting_structure": "a calculated one from the Alexandria database"}, "ground_state": {"method": "r²SCAN", "program": "dft", "energy_above_hull_meV_per_atom": 243, "magnetic_order": "antiferromagnetic", "kind_of_order_is_decided_in_this_method": false}, "notes_on_the_results": {"notes": ["Spin–orbit coupling is added to the collinear state by second variation. In r²SCAN the spin moments within atomic spheres are Fe ±2.02 μB.", "The spins lie in the plane at right angles to [111]. Along [111] they cost 0.103 meV per magnetic atom more, so K = −0.82 MJ/m³, to within about 0.01 from the k-points and how they are summed. The order has less symmetry than the crystal, and these directions are for one of its domains.", "In meV per magnetic atom, the energy along [1 −1 0] less that along [111] is made of −0.041 from spin–orbit coupling in second variation with smearing, −0.002 from removing the smearing and −0.059 from the dipolar fields between the atoms (without a sample's shape). Half the change in each element's spin–orbit energy is Sc +0.018, Fe −0.059, C +0.001. That splits what two elements cause together equally between them, and would add up to the first part if second order were exact.", "Orbital moments are means over a site's atoms, projected on orthogonalised (Löwdin) atomic orbitals, in second variation, and positive where parallel to the atom's spin.", "The dipolar part is summed over the spin density of the run without spin–orbit coupling. It leaves out each atom's field on itself, taking an atom to be all the points that lie nearest to it. With touching spheres as the atoms, it would be −0.055 meV per magnetic atom, in place of −0.059.", "In its projected form, r²SCAN sees the spin density only along the direction that is being tested, so a tilt of the spins away from that direction has no exchange field. Symmetry lets the spins cant when they lie along some of these directions. The projected form leaves out the energy of that canting, which can exceed the whole anisotropy, and reverse its sign.", "The finest k-mesh has 2,744 points. The directions' energies are summed on it by tetrahedra, which have no smearing but converge more slowly with the k-mesh. The density, the spin and orbital moments and the elements' shares have a Gaussian smearing of 0.1 eV. The PAW data and the cutoff, of 561 eV, are the defaults of the DFT code.", "The remaining notes are on the crystal's structure and ground state.", "The magnetic order is undecided, since the lowest states are too close to rank with confidence.", "In its magnetic order, a distortion strains the crystal by up to 2.5%, which is averaged out in the structure that is given."]}, "run_times": {"this_property": ["r²SCAN single point (10 atoms, 7×7×7 k-mesh, spin-polarised): 14 s on 4 vCPUs (Intel Xeon).", "NumPy and SciPy, dipolar sum over the spin density: 2 s on 4 vCPUs (Intel Xeon).", "r²SCAN single point with force-theorem magnetic anisotropy, continued from the converged state (10 atoms, 7×7×7 k-mesh, 14×14×14 k-mesh for the non-self-consistent bands, spin-polarised): 2.7 min on 4 vCPUs (Intel Xeon).", "Together these used 12 vCPU-minutes."]}}